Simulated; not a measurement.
{"formula": "La5Ni2Cu5", "space_group": "C2/m", "property": "plasma frequency and Fermi velocity", "method": {"name": "r²SCAN", "program": "The DFT code and BoltzTraP2 26.3.1", "known_error": "In our tests on 28 metals, its plasma frequencies missed the measured ones by 13% in the median and were mostly too high, most of all in the magnets Fe and FeSn, at 1.7 and 2.6 times the measured."}, "notes": ["BoltzTraP2 interpolated the bands from 4456 irreducible k-points. The sums over the Fermi surface are at 300 K, without spin–orbit coupling. The plasma frequency is Drude's, unscreened. All electrons are taken to have one mean free path λ, which isn't calculated. Correlations that make electrons heavier are left out."], "values": {"plasma_frequency_eV": 2.98, "rms_fermi_velocity_1e5_m_per_s": 3.14, "resistivity_times_mean_free_path_1e-16_ohm_m2": 18.6, "lowest_plasma_frequency_eV": 2.46, "highest_plasma_frequency_eV": 3.47, "resistivity_times_mean_free_path_along_best_axis_1e-16_ohm_m2": 14.0, "resistivity_times_mean_free_path_along_worst_axis_1e-16_ohm_m2": 25.9}, "structure": {"cell": {"a": 15.658, "b": 4.013, "c": 11.468, "beta": 131.97}, "sites": [["La", "2a", 0, 0, 0], ["La", "4i", 0.3018, 0, 0.4064], ["La", "4i", 0.3846, 0, 0.1875], ["Ni", "4i", 0.3864, 0, 0.7379], ["Cu", "2c", 0, 0, 0.5], ["Cu", "4i", 0.0693, 0, 0.3338], ["Cu", "4i", 0.2922, 0, 0.8517]], "relaxed_in": "r²SCAN", "starting_structure": "a calculated one from the Alexandria database"}, "ground_state": {"method": "r²SCAN", "program": "dft", "energy_above_hull_meV_per_atom": 46, "magnetic_order": "none"}, "notes_on_the_results": {"notes": ["The plasma frequency is 3.47 eV along b, 2.92 at 14° from a and 2.46 at 14° from the normal to the ab plane, with a root mean square of 2.98. On their own k-mesh, these sums have 0.77 states per eV and atom at the Fermi level.", "The resistivity times λ is 14.0 × 10⁻¹⁶ Ω m² along b, 19.5 at 10° from a and 25.9 at 10° from the normal to the ab plane, with a harmonic mean of 18.6."]}, "run_times": {"this_property": ["r²SCAN single point with band energies, 15 runs (12 atoms, 180 k-points): from 20 s (bands at 88 k-points) to 69 s (bands at 743 k-points) on 16 vCPUs (AMD EPYC), summing to 11 min.", "BoltzTraP2, band interpolation and Boltzmann transport, 4 runs (12 atoms, 8 bands): from 2 s (88 irreducible k-points) to 13 s (1,580 irreducible k-points) on 4 vCPUs (AMD EPYC), summing to 22 s.", "BoltzTraP2, band interpolation and Boltzmann transport (12 atoms, 8 bands, 4,456 irreducible k-points): 41 s on 32 vCPUs (AMD EPYC).", "Together these used 3.4 vCPU-hours."]}}